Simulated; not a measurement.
{"formula": "SrMgAu2Ge2", "space_group": "P-3m1", "property": "relaxed structure and formation energy", "method": {"name": "r²SCAN", "program": "our DFT code", "known_error": "On alloys and other crystals with few anions or none in our tests, it missed measured formation enthalpies by 0.05 eV per atom and volumes by 1.5% on average. Its competing phases and elements may have used any of our builds. Put on one zero, their energies agreed within 0.13 meV per atom in nine of ten, but about one magnetic run in fifty ended in another state."}, "notes": ["A learned potential took the relaxation's first steps, and DFT finished it. No distortion of lower symmetry was looked for, except any that an order of spins or orbitals brings, so the crystal may be unstable against one.", "The values with spin–orbit coupling rest on a further run, with no atom moved. All the others leave it out. In our tests on six compounds, our DFT code and VASP differed by 0.01 eV per atom on average in the coupling's effect on the formation energy.", "The hull is built from a list of measured and predicted phases of these elements, in the same method. Most of those were relaxed by a learned potential and then loosely by DFT, which in a few left the potential's cell as it was.", "In our tests the cohesive energies of 22 transition metals missed by 0.4 eV per atom on average, and a compound carries its elements' errors in proportion.", "The states at the Fermi level are averaged over about 0.1 eV.", "The formation energy is relative to fcc Sr (ferromagnetic in r²SCAN, unlike the real metal; the moments lower that metal by about 8 meV per Sr atom), hcp Mg, fcc Au and diamond Ge.", "Our list of phases has no other structure of this formula, so none was compared."], "structure": {"cell": {"a": 4.438, "c": 7.445}, "sites": [["Sr", "1a", 0, 0, 0], ["Mg", "1b", 0, 0, 0.5], ["Au", "2d", "1/3", "2/3", 0.318], ["Ge", "2d", "1/3", "2/3", 0.7214]], "relaxed_in": "r²SCAN", "before_relaxation": {"source": "a calculated one from the Alexandria database", "space_group": "P-3m1", "cell": {"a": 4.489, "c": 7.485}, "sites": [["Sr", "1a", 0, 0, 0], ["Mg", "1b", 0, 0, 0.5], ["Au", "2d", "1/3", "2/3", 0.319], ["Ge", "2d", "1/3", "2/3", 0.7256]]}}, "values": {"formation_energy_eV_per_atom": -0.547, "energy_above_hull_meV_per_atom": 39, "cohesive_energy_eV_per_atom": 3.57, "band_gap_eV": 0.0, "states_at_fermi_level_per_eV_per_atom": 0.35, "unenhanced_sommerfeld_coefficient_mJ_per_K2_per_mol_of_atoms": 0.82, "density_g_per_cm3": 8.51, "volume_Å3_per_atom": 21.17, "magnetic_order": "none", "formation_energy_with_spin_orbit_eV_per_atom": -0.564, "band_gap_with_spin_orbit_eV": 0.0, "states_at_fermi_level_with_spin_orbit_per_eV_per_atom": 0.34, "dimensions_of_bonding": 3, "is_polar": false, "nearest_neighbours_Å": {"Au–Ge": 2.58, "Mg–Au": 2.9, "Sr–Ge": 3.3}, "neighbours": {"Sr": "6 Ge at 3.30 Å, 6 Au at 3.49 Å and 2 Mg at 3.72 Å", "Mg": "6 Au at 2.90 Å, 6 Ge at 3.05 Å and 2 Sr at 3.72 Å", "Au": "4 Ge (3 at 2.58 and 1 at 3.00 Å), 3 Mg at 2.90 Å and 3 Sr at 3.49 Å", "Ge": "4 Au (3 at 2.58 and 1 at 3.00 Å), 3 Mg at 3.05 Å and 3 Sr at 3.30 Å"}, "shortest_distances_of_other_pairs_Å": {"Au–Au": 3.73}, "lowest_mixture_of_other_formulas": [{"formula": "MgAu", "space_group": "Pm-3m", "share_of_atoms": 0.333, "formation_energy_eV_per_atom": -0.61, "structure_is_from": "the Materials Project"}, {"formula": "Sr2AuGe3", "space_group": "Fmmm", "share_of_atoms": 0.333, "formation_energy_eV_per_atom": -0.722, "structure_is_from": "OQMD"}, {"formula": "SrAu2Ge2", "space_group": "I4/mmm", "share_of_atoms": 0.278, "formation_energy_eV_per_atom": -0.514, "structure_is_from": "the Materials Project"}, {"formula": "Ge", "share_of_atoms": 0.056}], "energy_above_that_mixture_meV_per_atom": 39}, "notes_on_the_results": {"notes": ["No lower state came from starting with parallel spins."]}, "run_times": {"relaxation_and_ground_state": ["The learned potential PET-MAD, first guess at the structure, which DFT may not use (6 atoms): 13 s on 4 vCPUs (AMD EPYC).", "Our DFT code, r²SCAN single point, 5 runs (6 atoms): from 6 s (288 k-points, light settings) to 11 s (847 k-points) on 4 vCPUs (AMD EPYC), summing to 41 s.", "Our DFT code, r²SCAN relaxation (6 atoms, 375 k-points, 5 steps): 14 s on 4 vCPUs (AMD EPYC).", "Our DFT code, r²SCAN relaxation (6 atoms, 847 k-points, 4 steps): 7 s on 16 vCPUs (AMD EPYC).", "Our DFT code, r²SCAN single point with band energies (6 atoms, 450 k-points, bands at 202 k-points): 24 s on 4 vCPUs (AMD EPYC).", "Our DFT code, r²SCAN single point with density of states (6 atoms, 196 k-points, 1,568-point k-mesh for the density of states): 12 s on 4 vCPUs (AMD EPYC).", "Our DFT code, r²SCAN+SOC single point with density of states (6 atoms, 196 k-points, 1,568-point k-mesh for the density of states): 15 s on 16 vCPUs (AMD EPYC).", "Together these used 13 vCPU-minutes."]}}